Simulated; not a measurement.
{"material": "amorphous SiO₂/largely crystalline HfO₂ with an oxide layer of 50% Po and 50% Y, at 3.6×10¹⁴ cations/cm²", "family": "thinner and thicker dipole layers between amorphous silica and largely crystalline hafnia", "design": {"dopant": "Y", "codopant": "Po", "share": 50, "cations": 4}, "added_cations_1e14_per_cm2": {"Po": 1.81, "Y": 1.81}, "method": "Learned potentials made this structure. NEP89 quenched the two films, and PET-MAD relaxed them, and then, with every mass set to 25 u, melted the middle of the stack at 5000 K, held it at 3200 K for 4.5 ps, cooled it to 1400 K in 9 ps and then to 100 K, and relaxed it. r²SCAN at 500 eV (PAW, Γ point, dipole correction) then relaxed it for up to 12 steps, towards 0.12 eV/Å. Atoms tagged 0 stayed where the potentials put them, and those tagged 2 moved as one body. The undoped stacks' and crystalline oxides' values were calculated beforehand in the DFT code, with the same PAW files. A threshold shift is the vacuum step of a blank, which is the same stack with a layer of HfO₂, less this stack's. The blank's layer has as many cations as this one. What HSE06 adds to the blank is taken from a blank with eight. No cell was tested for whether bonds still join the silica to the hafnia.", "check_against_measurements": "At this dose the method failed its check. With La, Al and Y, mean shifts from the blank were 0.165 V off, where predicting no shift gives 0.166, though the three came out in the measured order. From the stack with no layer, which wasn't the check's zero, they were 0.05 V off. The measured values were interpolated or scaled from other doses, and the other elements and quantities are unchecked at this one. No measured shift was compared for Po. Measured with Y alone, in other stacks: −0.14 V for 0.1 nm of its oxide, and −0.22 V for 0.7 nm (Zheng et al., IEEE Transactions on Electron Devices, 2022).", "limits": "There is no silicon channel, gate metal or fixed charge, and the layer was put at the interface by hand. The potentials have no explicit long-range electrostatics. PET-MAD's energies favour large dipoles more than r²SCAN's do, so it probably exaggerates differences between layers. The slab's free faces can set its gap. The melt's height is fixed by an assumed volume for each oxide, which the added thickness mostly repeats.", "note": "This is one small glass. Its step scatters from glass to glass by 0.6 to 1.2 V, depending on the layer, so only the mean of many is a prediction. A state's shares are as the DFT code divides it among the atoms, and another division would give other shares.", "zero_of_the_shifts": "The blank only adds HfO₂ to HfO₂, which should shift nothing, yet its vacuum step lies 0.21 ± 0.05 V from that of the stack with no layer, for an unknown cause. So the zero of these shifts is unsure by about that much, and those from the blank were mostly more negative than the measured ones.", "threshold_shift_of_all_cells_V": {"mean": -0.517, "standard_error": 0.073, "cells": 127, "mean_from_the_stack_with_no_layer": -0.297}, "r2SCAN": {"vacuum_step_hafnia_less_silica_eV": 0.967, "slab_gap_eV": 2.441, "highest_filled_state_shares": {"O": 0.96, "Si": 0.0, "Hf": 0.04, "Y": 0.0, "Po": 0.0}, "lowest_empty_state_shares": {"O": 0.47, "Si": 0.05, "Hf": 0.01, "Y": 0.01, "Po": 0.46}, "threshold_shift_V": -2.347, "largest_force_left_eV_per_angstrom": 0.094, "dopants": {"Po": {"effective_coordination_number": 3.34, "oxygen_bond_angstrom": 2.032, "share_of_its_oxygens_on_Si": 0.62, "share_of_its_oxygens_on_Hf": 0.25}, "Y": {"effective_coordination_number": 4.25, "oxygen_bond_angstrom": 2.226, "share_of_its_oxygens_on_Si": 0.12, "share_of_its_oxygens_on_Hf": 0.75}}, "Si_O_Si_bridges": 42, "oxygens_on_one_Si": 12, "O_O_bonds": 0}, "structure_from_the_learned_potentials": {"cell_angstrom": [10.5, 10.5, 28.0], "elements": "O O Si O O O O O O O Si O O O Si Si O O Si Si O O Si Si O O Si O Si Si O Si Si Si Si Si O Si Si O Si O Si O O O O O Si O O O O O O Si O O O O O O O Si O O Si O O O O O Hf O O Hf O O O O O Hf Hf Hf O Hf O O O O Hf O O O Hf O O Hf Hf O O O O O O O Hf O O O Hf Hf Hf O O O O O O O O Hf O O O Hf Hf Hf O Hf O Hf O O Hf O O O O Hf Hf Hf O O O Y O Po O O O O Po O Y", "tags": "01011101001011010000100101111100011100000000010100001111011111011111100021121221221111222221221111221121121221112112212122112112122221121122122111111111111", "positions_angstrom": [[8.918, 8.432, 8.331], [1.699, 0.674, 14.212], [9.775, 1.052, 7.097], [7.995, 10.076, 10.098], [9.807, 8.206, 10.823], [5.744, 0.37, 10.946], [4.837, 8.443, 7.929], [9.764, 4.187, 11.136], [6.283, 1.078, 8.544], [0.777, 1.049, 6.51], [4.837, 7.391, 12.959], [5.702, 6.305, 5.5], [0.854, 10.157, 10.481], [5.104, 6.437, 9.919], [7.134, 6.383, 6.372], [4.353, 10.08, 11.25], [3.78, 4.45, 5.245], [2.109, 9.531, 5.385], [1.842, 8.138, 6.226], [5.511, 2.351, 7.899], [5.274, 7.526, 14.516], [2.535, 3.349, 7.199], [4.111, 5.93, 5.896], [8.332, 3.766, 10.429], [6.579, 3.515, 7.676], [1.617, 8.443, 12.223], [0.699, 1.071, 9.759], [7.163, 4.798, 10.848], [0.308, 9.206, 11.654], [8.527, 8.538, 9.873], [4.159, 5.885, 7.52], [8.142, 3.76, 7.398], [2.794, 3.078, 8.768], [3.237, 0.487, 13.871], [5.643, 2.455, 14.393], [0.815, 3.587, 11.111], [8.94, 2.442, 6.797], [2.239, 0.499, 6.083], [9.228, 8.556, 6.74], [8.087, 7.658, 5.971], [5.133, 6.892, 8.363], [8.111, 5.044, 6.373], [3.501, 2.99, 5.934], [4.367, 2.756, 8.968], [4.866, 2.257, 6.424], [0.443, 2.032, 11.031], [2.849, 6.98, 5.577], [7.434, 7.468, 10.355], [3.508, 9.333, 8.258], [3.264, 0.193, 7.364], [6.653, 6.576, 7.915], [2.259, 8.384, 7.795], [4.721, 8.665, 11.964], [6.444, 1.858, 13.155], [1.506, 10.273, 19.144], [7.769, 2.204, 16.885], [0.204, 7.961, 6.283], [1.892, 4.005, 9.842], [7.759, 2.199, 10.528], [6.018, 6.471, 12.351], [3.457, 6.461, 13.021], [3.491, 10.284, 16.927], [8.663, 4.085, 8.909], [6.965, 0.84, 10.002], [3.615, 9.725, 9.829], [0.55, 6.287, 13.512], [6.477, 6.262, 10.837], [2.027, 1.64, 9.067], [3.035, 5.093, 16.624], [9.102, 10.183, 6.488], [2.8, 1.732, 5.152], [9.939, 0.973, 8.717], [10.299, 8.056, 22.421], [8.207, 5.834, 19.03], [0.213, 5.47, 16.343], [6.799, 2.809, 22.424], [1.797, 5.22, 19.063], [1.552, 4.102, 22.796], [3.299, 1.333, 21.034], [10.415, 7.518, 18.108], [10.297, 9.308, 20.838], [3.299, 2.807, 22.422], [3.44, 4.067, 18.648], [6.756, 9.919, 18.609], [8.986, 1.208, 16.664], [5.066, 5.153, 16.072], [8.549, 1.663, 22.848], [3.299, 6.584, 21.036], [6.8, 6.583, 21.036], [8.548, 9.352, 22.796], [8.549, 5.471, 21.323], [7.684, 9.47, 14.479], [10.3, 6.586, 21.032], [1.548, 1.661, 22.846], [1.527, 6.479, 17.539], [8.326, 3.708, 16.945], [0.922, 2.832, 15.739], [8.834, 5.62, 17.151], [3.299, 8.057, 22.423], [5.049, 1.661, 22.847], [7.595, 8.219, 17.804], [5.276, 8.412, 19.102], [10.298, 1.335, 21.035], [5.032, 7.203, 16.836], [1.581, 4.133, 12.428], [5.05, 6.911, 22.848], [3.659, 8.473, 15.968], [6.798, 9.307, 20.839], [10.298, 4.058, 20.841], [8.663, 10.347, 19.168], [6.328, 6.758, 18.657], [6.904, 8.162, 15.848], [6.8, 8.056, 22.423], [8.719, 7.195, 15.624], [6.008, 9.861, 16.676], [5.045, 4.102, 22.796], [8.546, 4.103, 22.798], [2.815, 7.926, 17.945], [6.799, 1.334, 21.036], [4.213, 1.63, 14.69], [8.551, 6.911, 22.848], [5.049, 0.221, 21.323], [3.256, 2.191, 18.219], [6.865, 5.868, 16.689], [3.299, 4.057, 20.838], [0.1, 1.155, 15.403], [4.831, 1.433, 17.236], [1.548, 0.222, 21.32], [4.944, 5.392, 19.175], [5.049, 5.472, 21.323], [5.048, 9.351, 22.796], [8.548, 0.222, 21.323], [6.799, 4.056, 20.84], [6.799, 1.564, 18.054], [3.401, 9.54, 18.832], [1.547, 9.352, 22.794], [4.954, 0.392, 19.129], [5.042, 3.588, 17.225], [3.299, 9.306, 20.839], [10.299, 2.807, 22.424], [10.311, 9.476, 18.425], [1.548, 5.472, 21.323], [1.548, 6.911, 22.848], [9.259, 1.627, 13.968], [6.518, 2.064, 15.727], [1.525, 4.567, 14.872], [3.745, 9.543, 14.315], [8.025, 0.374, 13.073], [0.188, 9.778, 16.42], [10.011, 9.632, 12.996], [5.274, 4.039, 14.417], [1.975, 7.462, 15.598], [1.74, 6.394, 11.919], [3.508, 0.545, 12.234], [10.486, 8.135, 14.827]]}, "structure_after_r2SCAN": {"cell_angstrom": [10.5, 10.5, 28.0], "elements": "O O Si O O O O O O O Si O O O Si Si O O Si Si O O Si Si O O Si O Si Si O Si Si Si Si Si O Si Si O Si O Si O O O O O Si O O O O O O Si O O O O O O O Si O O Si O O O O O Hf O O Hf O O O O O Hf Hf Hf O Hf O O O O Hf O O O Hf O O Hf Hf O O O O O O O Hf O O O Hf Hf Hf O O O O O O O O Hf O O O Hf Hf Hf O Hf O Hf O O Hf O O O O Hf Hf Hf O O O Y O Po O O O O Po O Y", "tags": "01011101001011010000100101111100011100000000010100001111011111011111100021121221221111222221221111221121121221112112212122112112122221121122122111111111111", "positions_angstrom": [[8.918, 8.432, 8.331], [1.628, 0.96, 14.159], [9.775, 1.052, 7.097], [7.968, 10.11, 10.1], [9.8, 8.263, 10.827], [5.715, 0.458, 10.981], [4.837, 8.443, 7.929], [9.752, 4.265, 11.12], [6.283, 1.078, 8.544], [0.777, 1.049, 6.51], [4.821, 7.513, 12.987], [5.702, 6.305, 5.5], [0.825, 10.218, 10.493], [5.094, 6.456, 9.917], [7.134, 6.383, 6.372], [4.298, 10.176, 11.25], [3.78, 4.45, 5.245], [2.109, 9.531, 5.385], [1.842, 8.138, 6.226], [5.511, 2.351, 7.899], [5.289, 7.771, 14.501], [2.535, 3.349, 7.199], [4.111, 5.93, 5.896], [8.32, 3.821, 10.442], [6.579, 3.515, 7.676], [1.58, 8.567, 12.253], [0.69, 1.122, 9.772], [7.149, 4.86, 10.846], [0.256, 9.3, 11.689], [8.522, 8.58, 9.881], [4.159, 5.885, 7.52], [8.142, 3.76, 7.398], [2.794, 3.078, 8.768], [3.169, 0.812, 13.779], [5.542, 2.852, 14.358], [0.814, 3.672, 11.118], [8.94, 2.442, 6.797], [2.239, 0.499, 6.083], [9.228, 8.556, 6.74], [8.087, 7.658, 5.971], [5.133, 6.892, 8.363], [8.111, 5.044, 6.373], [3.501, 2.99, 5.934], [4.367, 2.756, 8.968], [4.866, 2.257, 6.424], [0.424, 2.118, 11.007], [2.849, 6.98, 5.577], [7.414, 7.514, 10.335], [3.508, 9.333, 8.258], [3.264, 0.193, 7.364], [6.653, 6.576, 7.915], [2.259, 8.384, 7.795], [4.645, 8.772, 11.979], [6.485, 2.266, 13.192], [1.347, 10.688, 19.168], [7.62, 2.585, 16.854], [0.204, 7.961, 6.283], [1.906, 4.028, 9.826], [7.739, 2.249, 10.528], [5.993, 6.591, 12.352], [3.442, 6.595, 13.078], [3.356, 10.771, 16.962], [8.663, 4.085, 8.909], [6.945, 0.877, 10.024], [3.617, 9.761, 9.81], [0.541, 6.458, 13.586], [6.457, 6.323, 10.855], [2.02, 1.65, 9.051], [2.91, 5.494, 16.638], [9.102, 10.183, 6.488], [2.8, 1.732, 5.152], [9.939, 0.973, 8.717], [10.149, 8.514, 22.457], [8.095, 6.249, 19.073], [0.122, 5.879, 16.324], [6.649, 3.266, 22.46], [1.663, 5.686, 19.078], [1.402, 4.559, 22.831], [3.149, 1.791, 21.07], [10.283, 7.864, 18.106], [10.148, 9.765, 20.874], [3.149, 3.265, 22.458], [3.298, 4.523, 18.719], [6.624, 10.319, 18.638], [8.8, 1.59, 16.488], [4.963, 5.563, 16.109], [8.399, 2.12, 22.884], [3.149, 7.042, 21.072], [6.65, 7.041, 21.071], [8.398, 9.809, 22.832], [8.4, 5.928, 21.359], [7.626, 9.878, 14.58], [10.15, 7.043, 21.068], [1.398, 2.118, 22.882], [1.44, 6.908, 17.533], [8.197, 4.084, 16.945], [0.871, 3.072, 15.897], [8.724, 6.004, 17.207], [3.149, 8.515, 22.459], [4.899, 2.119, 22.883], [7.485, 8.622, 17.843], [5.144, 8.84, 19.117], [10.149, 1.792, 21.071], [4.901, 7.607, 16.845], [1.545, 4.261, 12.426], [4.9, 7.369, 22.884], [3.595, 8.957, 16.028], [6.648, 9.764, 20.875], [10.148, 4.516, 20.877], [8.538, 10.766, 19.166], [6.213, 7.172, 18.732], [6.793, 8.538, 15.895], [6.65, 8.514, 22.458], [8.591, 7.533, 15.663], [5.838, 10.205, 16.698], [4.895, 4.559, 22.832], [8.396, 4.561, 22.834], [2.688, 8.384, 17.965], [6.649, 1.792, 21.072], [4.073, 2.082, 14.406], [8.402, 7.368, 22.884], [4.899, 0.678, 21.359], [3.127, 2.639, 18.324], [6.745, 6.26, 16.78], [3.149, 4.515, 20.874], [0.047, 1.424, 15.447], [4.692, 1.889, 17.352], [1.398, 0.679, 21.356], [4.802, 5.841, 19.2], [4.899, 5.929, 21.359], [4.898, 9.809, 22.832], [8.398, 0.68, 21.359], [6.649, 4.514, 20.876], [6.703, 1.951, 18.064], [3.244, 9.988, 18.879], [1.397, 9.809, 22.83], [4.825, 0.825, 19.164], [4.914, 4.016, 17.281], [3.149, 9.763, 20.874], [10.149, 3.265, 22.46], [10.166, 9.818, 18.526], [1.398, 5.929, 21.359], [1.398, 7.368, 22.884], [9.338, 1.889, 13.866], [6.302, 2.435, 15.755], [1.437, 4.796, 14.996], [3.807, 9.955, 14.336], [7.963, 0.707, 13.142], [0.052, 10.116, 16.473], [9.906, 9.765, 12.97], [5.213, 4.444, 14.454], [1.926, 7.93, 15.605], [1.713, 6.53, 12.02], [3.402, 0.692, 12.126], [10.394, 8.398, 14.902]]}, "run_times": ["melt and quench of 2 cells with the learned potential PET-MAD, 64 runs (155 atoms): 2,011 to 4,575 s each on 4 vCPUs (AMD EPYC, Intel Xeon).", "r²SCAN relaxation, 128 runs (155 atoms): 317 to 1,698 s each on 16 vCPUs (AMD EPYC, Intel Xeon).", "HSE06 single point, 4 runs (155 atoms): 602 to 861 s each on 16 vCPUs (AMD EPYC)."]}